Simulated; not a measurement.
{"formula": "ZrBr4", "space_group": "C2/c", "property": "relaxed structure and formation energy", "method": {"name": "r²SCAN+rVV10", "program": "dft", "known_error": "On crystals of molecules or chains in our tests, it missed measured formation enthalpies by 0.07 eV per atom and volumes by 3% on average. Its competing phases and elements may have used any of our builds. Put on one zero, their energies agreed within 0.13 meV per atom in nine of ten, but about one magnetic run in fifty ended in another state."}, "notes": ["The hull is built from a list of measured and predicted phases of these elements, in the same method. Most of those were relaxed by a learned potential and then loosely by DFT, which in a few left the potential's cell as it was.", "In our tests the cohesive energies of 22 transition metals missed by 0.4 eV per atom on average, and a compound carries its elements' errors in proportion.", "A label such as Br1 counts that element's sites, in the structure's order.", "The gap of a halide in r²SCAN+rVV10 is typically 25 to 35% too narrow, by our tests."], "structure": {"cell": {"a": 7.601, "b": 15.545, "c": 6.538, "beta": 123.79}, "sites": [["Zr", "4e", 0, 0.0812, 0.25], ["Br", "8f", 0.2355, 0.056, 0.7331], ["Br", "8f", 0.2534, 0.1835, 0.256]], "relaxed_in": "r²SCAN+rVV10", "before_relaxation": {"source": "a calculated one from the Alexandria database", "space_group": "C2/c", "cell": {"a": 8.079, "b": 17.009, "c": 6.69, "beta": 120.32}, "sites": [["Zr", "4e", 0, 0.0759, 0.25], ["Br", "8f", 0.2132, 0.0504, 0.7063], ["Br", "8f", 0.2361, 0.1712, 0.2515]]}}, "values": {"formation_energy_eV_per_atom": -1.581, "energy_above_hull_meV_per_atom": 0, "cohesive_energy_eV_per_atom": 3.96, "band_gap_eV": 2.91, "gap_is_direct": false, "least_direct_gap_eV": 3.0, "density_g_per_cm3": 4.25, "volume_Å3_per_atom": 32.1, "magnetic_order": "none", "dimensions_of_bonding": 1, "is_polar": false, "nearest_neighbours_Å": {"Zr–Br": 2.48}, "neighbours": {"Zr": "6 Br (2 at 2.48, 2 at 2.65 and 2 at 2.83 Å) [ZrBr₆ octahedron, uneven bonds, angles 82 to 100°]", "Br1": "2 Zr at 2.65 and 2.83 Å (98° apart)", "Br2": "1 Zr at 2.48 Å"}, "lowest_mixture_of_other_formulas": [{"formula": "ZrBr5", "space_group": "P-1", "share_of_atoms": 0.6, "formation_energy_eV_per_atom": -1.289, "structure_is_from": "OQMD"}, {"formula": "ZrBr3", "space_group": "Pmmn", "share_of_atoms": 0.4, "formation_energy_eV_per_atom": -1.587}], "energy_above_that_mixture_meV_per_atom": -173}, "measured": ["Measured on ZrBr4 (Pa-3): cohesive energy 3.75 eV per atom (heats of formation).", "Measured on ZrBr4 (Pa-3): density 3.98 g/cm³.", "Measured on ZrBr4 (phase not stated): density 3.98 g/cm³ (cubic).", "Measured on ZrBr4 (cubic, Pa-3): formation enthalpy -1.577 eV/atom (298 K).", "Measured on ZrBr4 (Pa-3): formation enthalpy -760.7 kJ/mol (single crystal, 298.15 K, solution calorimetry).", "Measured on ZrBr4 (Pa-3): formation enthalpy -803 kJ/mol (298 K)."], "notes_on_the_results": {"notes": ["DFT reaches this structure both by itself and after a learned potential has taken the relaxation's first steps. No distortion of lower symmetry was looked for, except any that an order of spins or orbitals brings, so the crystal may be unstable against one.", "Through its 6 Br, Zr shares edges with 2 Zr.", "The strongest bonds, judged by their lengths, form chains, and the shortest contact between those is Br–Br at 3.79 Å.", "The formation energy is relative to ω-Zr (lower in r²SCAN+rVV10 than its usual form) and solid Br₂.", "Another structure of this formula, one built by analogy with a form of ZrI₄, in space group P2/c, lies 2 meV per atom below the crystal, which counts as a tie, and has nearly the same volume.", "No moments survive from a start with parallel spins.", "The band gap is indirect, from the zone-boundary point k = (0, 1, 0) to a point near k = (0.12, 1, −0.5). The least direct gap lies at a point near k = (0.11, 1, 0.44). Here k is in the reciprocal axes of the conventional cell."]}, "run_times": {"relaxation_and_ground_state": ["The learned potential PET-MAD, first guess at the structure, which DFT may not use (10 atoms): 9 s on 4 vCPUs (Intel Xeon).", "r²SCAN+rVV10 single point, 2 runs (10 atoms, spin-polarised): 15 s (36 k-points) and 15 s (24 k-points) on 4 vCPUs (Intel Xeon).", "r²SCAN+rVV10 relaxation, 3 runs (10 atoms): from 8 s (3×3×3 k-mesh, 5 steps) to 18 s (36 k-points, 8 steps) on 16 vCPUs (Intel Xeon), summing to 38 s.", "r²SCAN+rVV10 relaxation (10 atoms, 20 k-points, 6 steps): 16 s on 4 vCPUs (Intel Xeon).", "r²SCAN+rVV10 single point with band energies, 2 runs (10 atoms, 36 k-points): 7 s (bands at 43 k-points) and 9 s (bands at 85 k-points) on 16 vCPUs (Intel Xeon).", "r²SCAN+rVV10 single point with band energies (10 atoms, 36 k-points, bands at 15 k-points): 6 s on 4 vCPUs (Intel Xeon).", "Together these used 18 vCPU-minutes."]}}